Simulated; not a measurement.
{"formula": "Pd2Pt5Sb", "space_group": "Pbam", "property": "orbital make-up of the electronic states", "method": {"name": "r²SCAN, with Löwdin's projections of the states", "program": "our DFT code", "known_error": "In our tests on 61 crystals, our DFT code and VASP agreed within 0.05 eV on a centre and 1 point on a share nine times in ten, but another choice of orbitals often changes a share by 10 to 60% of itself, and typically moves a centre by 0.1 eV, or by 0.3 for an early metal's d and 0.7 for a metal's p."}, "notes": ["Our DFT code projects the states on free atoms' orbitals, made orthogonal by Löwdin's method, and our own script averages over energy, so counts and shares are approximate.", "A shell's centre is the mean energy of the middle 80% of its filled states, over all its element's atoms, and its marks are the means around their 10% and 90% points. Its count includes its share of the bonds, so a formally empty shell has one too.", "Energies are from the Fermi level, and states are counted down to −12 eV, or −17 for Sb 5s and Sb 5p. A shell may have gaps between its marks, so its centre is a mean and needn't be a level. Weight in a distant band can pull a mark far out, and the centre too.", "Densities of states are of both spins, and are converged to about 5%, except beside narrow peaks and in dips. Those at the Fermi level are averaged over about 0.1 eV, so beside a steep edge they take in its tail.", "The rest of the states lies in shells that aren't named, such as most elements' outer s, or in no orbital, as between the atoms. Most metals' empty p shells aren't projected on, so their neighbours' counts and shares take in part of that weight.", "These states are calculated without spin–orbit coupling, which would split Pt 5d and Sb 5p."], "values": {"filled_shells": {"Pd 4d": {"electrons_per_atom": 9.3, "centre_eV": -2.97, "lower_mark_eV": -5.5, "upper_mark_eV": -0.8}, "Pt 5d": {"electrons_per_atom": 9.0, "centre_eV": -3.17, "lower_mark_eV": -5.7, "upper_mark_eV": -0.7}, "Sb 5s": {"electrons_per_atom": 1.6, "centre_eV": -10.67, "lower_mark_eV": -12.1, "upper_mark_eV": -2.8}, "Sb 5p": {"electrons_per_atom": 3.0, "centre_eV": -5.58, "lower_mark_eV": -7.6, "upper_mark_eV": -2.0}}, "states_at_the_fermi_level_per_eV_per_atom": 0.78, "mean_states_per_eV_per_atom_in_ranges_from_the_fermi_level": {"−1.5 to 0 eV": 1.23, "−0.3 to 0 eV": 1.09, "0 to 0.3 eV": 0.71, "0 to 1.5 eV": 0.46}, "shares_at_the_fermi_level_percent": {"Pt 5d": 65, "Pd 4d": 22, "Sb 5p": 4, "Sb 5s": 2, "the rest": 7}, "states_at_the_fermi_level_per_eV_per_atom_of_its_element": {"Pd 4d": 0.7, "Pt 5d": 0.8, "Sb 5s": 0.13, "Sb 5p": 0.24}}, "structure": {"cell": {"a": 5.617, "b": 11.204, "c": 4.004}, "sites": [["Pd", "4g", 0.2382, 0.3775, 0], ["Pt", "2b", 0, 0, 0.5], ["Pt", "4g", 0.2359, 0.1281, 0], ["Pt", "4h", 0.0127, 0.7481, 0.5], ["Sb", "2d", 0, 0.5, 0.5]], "relaxed_in": "r²SCAN", "starting_structure": "a calculated one from the Alexandria database"}, "ground_state": {"method": "r²SCAN", "program": "our DFT code", "energy_above_hull_meV_per_atom": 39, "magnetic_order": "none"}, "notes_on_the_results": {"notes": ["Within 1.5 eV of the Fermi level the density of states, per eV and atom and averaged over about 0.1 eV, is highest (1.41) at −0.30 eV. Within 1.5 eV of the Fermi level it is lowest (0.34) at the upper end of that range."]}, "run_times": {"this_property": ["Our DFT code, r²SCAN single point with density of states (16 atoms, 252 k-points, 1,152-point k-mesh for the density of states): 36 s on 16 vCPUs (AMD EPYC)."]}}